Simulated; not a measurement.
{"formula": "TiNiRuRh", "space_group": "Pmmm", "property": "electric field gradients and quadrupole couplings", "method": {"name": "r²SCAN", "program": "our DFT code", "known_error": "In our tests on 74 crystals, 83 quadrupole couplings of various elements lay typically 10% from the measured ones, and within 25% four times in five, though small ones can be far off."}, "notes": ["The gradients are for atoms at rest. Vzz is the tensor's principal value of largest size. A coupling is the size of eQVzz/h, for the isotope's tabulated quadrupole moment Q (Stone, IAEA, INDC(NDS)-0833, 2021).", "The gradient at Ni is less sure than the known error says. In our repeats of gradients over 0.3 × 10²¹ V/m² that passed our other checks, our DFT code's and VASP's sizes differed by over a quarter at 17 of 48 sites of Ni and 12 of 44 of Ir, against 4% of all others."], "caution": "Some of these results are doubtful; see the notes after them.", "values": {"sites": {"Ti": {"Vzz_1e21_V_per_m2": 0.74, "asymmetry": 0.72, "Vzz_axis": "along c", "isotope": "49Ti", "quadrupole_coupling_size_MHz": 4.41, "highest_NQR_line_MHz": 0.893}, "Ni": {"Vzz_1e21_V_per_m2": -0.27, "asymmetry": 0.44, "isotope": "61Ni", "quadrupole_coupling_size_MHz": 1.08, "highest_NQR_line_MHz": 0.555}, "Ru": {"Vzz_1e21_V_per_m2": -3.76, "asymmetry": 0.58, "isotope": "101Ru", "quadrupole_coupling_size_MHz": 41.8, "highest_NQR_line_MHz": 11.9}, "Rh": {"Vzz_1e21_V_per_m2": -4.38, "asymmetry": 0.37}}}, "structure": {"cell": {"a": 3.591, "b": 3.796, "c": 3.852}, "sites": [["Ti", "1a", 0, 0, 0], ["Ni", "1g", 0, 0.5, 0.5], ["Ru", "1f", 0.5, 0.5, 0], ["Rh", "1d", 0.5, 0, 0.5]], "relaxed_in": "r²SCAN", "starting_structure": "a calculated one from the Alexandria database"}, "ground_state": {"method": "r²SCAN", "program": "our DFT code", "energy_above_hull_meV_per_atom": 83, "magnetic_order": "none"}, "notes_on_the_results": {"notes": ["At Ni, Ru and Rh, a coarser mesh of k-points may change the gradient by up to a quarter, or by 0.04 × 10²¹ V/m² where it is small."]}, "run_times": {"this_property": ["Our DFT code, r²SCAN single point with electric field gradients, 2 runs (4 atoms): 13 s (7,200 k-points) and 33 s (18,480 k-points) on 16 vCPUs (AMD EPYC)."]}}